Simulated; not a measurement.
{"material": "amorphous AlPO₄ on SiGe₃", "family": "amorphous insulators on silicon, germanium and other cubic channels", "design": {"channel": "SiGe3", "host": "Al", "guest": "P", "share": 0.5, "nitrogen": 0}, "what": "one cell of amorphous AlPO₄", "formula": "Al19O76P19", "method": "Quenched from the melt with the learned potential PET-MAD, which also gave the vibrations, and relaxed with its cell in r²SCAN (our DFT code). The gap with vibrations is from one snapshot, so its difference from the gap at rest is noisy. A gap is at Γ. It passes over one filled level for every 20 anions, and up to as many empty ones that are spread over fewer than ten atoms. The optical permittivity is from r²SCAN in VASP.", "check_against_measurements": {"summary": "This method failed its check, against internal photoemission from one group on 12 channels and photoemission from seven groups on silicon. Between channels, a change in the insulator's conduction edge over the channel's valence edge was 0.68 eV off (root mean square), where 0.5 was allowed and predicting no change gives 0.70. A change of insulator was 0.69 eV off for electrons, against 0.64, and 0.87 for holes, against 0.92. Without silica, both were about twice as far off as predicting no change. Against internal photoemission, the conduction edges of insulators other than silica lay 0.5 eV too low on silicon, on average, and 0.5 eV too high on germanium. Barriers for holes were 0.7 eV too high on average, and Al₂O₃'s and HfO₂'s on silicon 0.9 to 2.3 eV too high. Nine of the alloy channels weren't compared, SiGe among them. The channel's gap, which the barrier for electrons subtracts, is unchecked, as are the density, the permittivity and the bonds.", "properties": {}}, "caveats": ["By our own rule, a cell is partly crystallised if its cations' strongest Bragg peak is over half a perfect crystal's. Glassy ones have 0.15 to 0.4 of it, and some lie between.", "The hybrid's gaps of these glasses can miss those of real films by about 2 eV either way. Silica's is 9.9 eV against a measured 8.9 (Afanas'ev and Stesmans, 2000)."], "quench_ps": 13.8, "partly_crystallised": false, "density_g_cm3": 2.174, "optical_permittivity_zz": 2.093, "gap_ev": {"r2scan": 5.167, "hse06": 6.233, "dielectric_dependent_pbe0": 9.313, "dielectric_dependent_pbe0_with_vibrations": 8.807}, "cations": {"Al": {"anions_around": 4.158, "median_bond_angstrom": 1.772}, "P": {"anions_around": 4.0, "median_bond_angstrom": 1.521}}, "largest_force_left_ev_angstrom": 0.017, "structure_from_learned_potential": {"lattice_angstrom": [[12.146, 0.0, 0.0], [0.0, 12.146, 0.0], [0.0, 0.0, 12.146]], "sites_fractional": [["O", 0.4708, 0.811, 0.0135], ["Al", 0.7672, 0.532, 0.3157], ["O", 0.3666, 0.7952, 0.2134], ["O", 0.5385, 0.4101, 0.897], ["Al", 0.0483, 0.8984, 0.4105], ["O", 0.2866, 0.9791, 0.2339], ["O", 0.0998, 0.5519, 0.3337], ["O", 0.7509, 0.4701, 0.1868], ["P", 0.1921, 0.6531, 0.8067], ["O", 0.9516, 0.1992, 0.9915], ["O", 0.1773, 0.8686, 0.087], ["Al", 0.4115, 0.7065, 0.1025], ["O", 0.965, 0.5887, 0.4803], ["P", 0.3349, 0.0278, 0.6929], ["O", 0.1318, 0.6962, 0.6931], ["O", 0.3341, 0.8633, 0.4022], ["Al", 0.1624, 0.7256, 0.045], ["P", 0.1699, 0.1677, 0.8029], ["O", 0.4805, 0.2141, 0.9236], ["P", 0.8111, 0.7371, 0.6255], ["O", 0.3212, 0.9172, 0.7461], ["O", 0.1309, 0.0656, 0.136], ["O", 0.2644, 0.6717, 0.4125], ["O", 0.8014, 0.0277, 0.0633], ["O", 0.3525, 0.7608, 0.5747], ["P", 0.9257, 0.6907, 0.1561], ["O", 0.2858, 0.663, 0.0569], ["O", 0.0406, 0.8681, 0.7569], ["P", 0.0491, 0.79, 0.6617], ["O", 0.4502, 0.0619, 0.6673], ["O", 0.533, 0.1376, 0.3756], ["P", 0.6919, 0.0262, 0.1218], ["O", 0.341, 0.3634, 0.8885], ["O", 0.7311, 0.3916, 0.7647], ["O", 0.4678, 0.297, 0.7388], ["O", 0.9153, 0.6141, 0.2757], ["O", 0.8572, 0.2387, 0.7043], ["Al", 0.3868, 0.7877, 0.7149], ["P", 0.8106, 0.9504, 0.4999], ["O", 0.9103, 0.4178, 0.0722], ["O", 0.085, 0.0939, 0.7483], ["P", 0.2169, 0.0993, 0.4907], ["P", 0.8092, 0.4899, 0.0787], ["O", 0.3211, 0.452, 0.454], ["Al", 0.8534, 0.5092, 0.5369], ["Al", 0.5195, 0.1931, 0.6546], ["O", 0.4034, 0.2926, 0.3393], ["O", 0.6559, 0.8142, 0.9205], ["O", 0.7356, 0.4811, 0.9812], ["O", 0.1644, 0.2871, 0.7711], ["O", 0.7214, 0.148, 0.8827], ["Al", 0.066, 0.1076, 0.0136], ["O", 0.036, 0.7493, 0.3739], ["O", 0.5018, 0.6291, 0.1747], ["P", 0.5706, 0.8792, 0.9827], ["Al", 0.9968, 0.9935, 0.8083], ["O", 0.8621, 0.0362, 0.8025], ["O", 0.6301, 0.9129, 0.0965], ["O", 0.114, 0.3786, 0.9735], ["Al", 0.6593, 0.4772, 0.8572], ["Al", 0.2369, 0.5391, 0.365], ["O", 0.6494, 0.1501, 0.6589], ["Al", 0.6335, 0.7402, 0.7956], ["P", 0.1641, 0.9526, 0.1785], ["O", 0.3181, 0.47, 0.2617], ["O", 0.2648, 0.0195, 0.5852], ["O", 0.1744, 0.1495, 0.9268], ["O", 0.4528, 0.2413, 0.532], ["O", 0.0449, 0.6756, 0.1193], ["O", 0.309, 0.6938, 0.7932], ["O", 0.0765, 0.8454, 0.5553], ["O", 0.8249, 0.0184, 0.6011], ["P", 0.8504, 0.3585, 0.7399], ["Al", 0.8501, 0.0932, 0.9406], ["O", 0.7549, 0.786, 0.7226], ["O", 0.9384, 0.724, 0.6554], ["O", 0.7757, 0.6249, 0.5894], ["O", 0.8508, 0.6162, 0.0802], ["O", 0.9105, 0.9535, 0.4231], ["P", 0.3936, 0.4237, 0.3532], ["O", 0.5405, 0.9875, 0.9259], ["Al", 0.5427, 0.6161, 0.3077], ["Al", 0.5918, 0.1262, 0.9408], ["O", 0.2877, 0.1236, 0.7637], ["Al", 0.9789, 0.3434, 0.969], ["O", 0.6973, 0.968, 0.4474], ["Al", 0.6052, 0.0151, 0.348], ["O", 0.6776, 0.6353, 0.3364], ["O", 0.1844, 0.2082, 0.5278], ["O", 0.8819, 0.8003, 0.1739], ["O", 0.5072, 0.4733, 0.3532], ["P", 0.3737, 0.8953, 0.2815], ["O", 0.8071, 0.8185, 0.5267], ["O", 0.3324, 0.1122, 0.4149], ["P", 0.4566, 0.3228, 0.8621], ["O", 0.7033, 0.0284, 0.2454], ["O", 0.6383, 0.6034, 0.8081], ["O", 0.4685, 0.7018, 0.4092], ["O", 0.617, 0.1197, 0.0851], ["P", 0.4324, 0.195, 0.42], ["O", 0.9214, 0.3782, 0.842], ["O", 0.8026, 0.4505, 0.422], ["Al", 0.2021, 0.396, 0.8672], ["O", 0.0913, 0.9118, 0.2686], ["O", 0.9959, 0.0012, 0.9506], ["Al", 0.7732, 0.1199, 0.7185], ["O", 0.1299, 0.7067, 0.9012], ["O", 0.5215, 0.7955, 0.7333], ["O", 0.1858, 0.5293, 0.8036], ["P", 0.0085, 0.6296, 0.372], ["O", 0.487, 0.9445, 0.2951], ["O", 0.1403, 0.0214, 0.4328], ["P", 0.3598, 0.7415, 0.4532], ["O", 0.8963, 0.4325, 0.6479]]}, "structure_after_r2scan": {"lattice_angstrom": [[12.039, -0.14, -0.056], [-0.14, 11.864, 0.1], [-0.056, 0.1, 12.395]], "sites_fractional": [["O", 0.4622, 0.8235, 0.0151], ["Al", 0.7665, 0.5128, 0.32], ["O", 0.3579, 0.7885, 0.2142], ["O", 0.5471, 0.4467, 0.8649], ["Al", 0.0399, 0.8991, 0.4109], ["O", 0.2794, 0.9752, 0.2387], ["O", 0.0875, 0.5431, 0.3669], ["O", 0.7698, 0.4326, 0.2022], ["P", 0.1624, 0.6509, 0.8042], ["O", 0.9613, 0.197, 0.9806], ["O", 0.1619, 0.8602, 0.1003], ["Al", 0.4035, 0.7096, 0.0985], ["O", 0.942, 0.6146, 0.4868], ["P", 0.3555, 0.0254, 0.6916], ["O", 0.0804, 0.6723, 0.6994], ["O", 0.3425, 0.859, 0.4011], ["Al", 0.1509, 0.7186, 0.0438], ["P", 0.1882, 0.162, 0.8019], ["O", 0.5059, 0.2422, 0.9076], ["P", 0.7775, 0.7471, 0.6235], ["O", 0.3678, 0.914, 0.7472], ["O", 0.136, 0.0676, 0.1284], ["O", 0.2652, 0.6677, 0.4348], ["O", 0.8085, 0.0293, 0.0583], ["O", 0.3861, 0.7622, 0.5732], ["P", 0.9211, 0.6791, 0.1602], ["O", 0.2791, 0.6653, 0.0465], ["O", 0.0511, 0.8672, 0.7514], ["P", 0.0224, 0.7846, 0.6644], ["O", 0.4611, 0.0771, 0.6503], ["O", 0.5305, 0.1439, 0.3611], ["P", 0.6979, 0.0383, 0.1132], ["O", 0.3551, 0.3805, 0.8803], ["O", 0.7453, 0.3919, 0.7773], ["O", 0.4687, 0.3155, 0.7238], ["O", 0.9126, 0.6075, 0.2827], ["O", 0.8758, 0.2464, 0.7108], ["Al", 0.3887, 0.7686, 0.7178], ["P", 0.8022, 0.9578, 0.4949], ["O", 0.924, 0.4104, 0.0732], ["O", 0.0998, 0.0902, 0.7466], ["P", 0.2248, 0.0866, 0.5019], ["P", 0.8143, 0.4654, 0.0918], ["O", 0.3223, 0.4443, 0.4602], ["Al", 0.8405, 0.5183, 0.5447], ["Al", 0.5295, 0.2137, 0.6442], ["O", 0.3815, 0.2857, 0.3366], ["O", 0.6453, 0.8326, 0.9153], ["O", 0.7314, 0.4445, 0.003], ["O", 0.1844, 0.2847, 0.7716], ["O", 0.734, 0.1452, 0.8736], ["Al", 0.0758, 0.1063, 0.0054], ["O", 0.0426, 0.7515, 0.3648], ["O", 0.4967, 0.6291, 0.1652], ["P", 0.5618, 0.8942, 0.9804], ["Al", 0.0052, 0.991, 0.8041], ["O", 0.8704, 0.0331, 0.7937], ["O", 0.6257, 0.9267, 0.0904], ["O", 0.1306, 0.3688, 0.9755], ["Al", 0.6877, 0.4838, 0.87], ["Al", 0.2281, 0.5351, 0.3868], ["O", 0.6601, 0.1747, 0.6616], ["Al", 0.6341, 0.7298, 0.8135], ["P", 0.1549, 0.9533, 0.1819], ["O", 0.2962, 0.4729, 0.2735], ["O", 0.2707, 0.0044, 0.5969], ["O", 0.1904, 0.1403, 0.9232], ["O", 0.4673, 0.2531, 0.5173], ["O", 0.0386, 0.6582, 0.1218], ["O", 0.2657, 0.7158, 0.7727], ["O", 0.0474, 0.8284, 0.5539], ["O", 0.8163, 0.0242, 0.5952], ["P", 0.865, 0.3678, 0.7455], ["Al", 0.8605, 0.0859, 0.9324], ["O", 0.6993, 0.8003, 0.6986], ["O", 0.8969, 0.7502, 0.6794], ["O", 0.7524, 0.6276, 0.5921], ["O", 0.8384, 0.5993, 0.0949], ["O", 0.9043, 0.9591, 0.4226], ["P", 0.3804, 0.4197, 0.3527], ["O", 0.5321, 0.0059, 0.9251], ["Al", 0.5397, 0.6088, 0.2942], ["Al", 0.6031, 0.1411, 0.9311], ["O", 0.3057, 0.1152, 0.7667], ["Al", 0.9919, 0.3444, 0.9673], ["O", 0.6913, 0.9793, 0.4373], ["Al", 0.6045, 0.0223, 0.3326], ["O", 0.6776, 0.619, 0.3192], ["O", 0.1948, 0.1979, 0.5372], ["O", 0.8813, 0.7926, 0.1701], ["O", 0.4972, 0.4649, 0.3401], ["P", 0.3707, 0.8914, 0.2791], ["O", 0.7896, 0.8225, 0.5202], ["O", 0.3402, 0.0999, 0.4283], ["P", 0.4695, 0.3475, 0.8436], ["O", 0.7054, 0.0409, 0.2349], ["O", 0.7161, 0.6206, 0.8445], ["O", 0.4704, 0.6923, 0.3993], ["O", 0.6326, 0.1386, 0.0719], ["P", 0.4332, 0.195, 0.4159], ["O", 0.9411, 0.393, 0.8426], ["O", 0.796, 0.445, 0.4367], ["Al", 0.2124, 0.3956, 0.8675], ["O", 0.0751, 0.9321, 0.2712], ["O", 0.0017, 0.997, 0.944], ["Al", 0.7805, 0.1275, 0.7189], ["O", 0.1075, 0.6966, 0.9039], ["O", 0.4998, 0.7131, 0.7751], ["O", 0.1778, 0.5257, 0.8041], ["P", 0.0003, 0.633, 0.381], ["O", 0.4852, 0.9462, 0.2824], ["O", 0.1461, 0.007, 0.4456], ["P", 0.3709, 0.7374, 0.4554], ["O", 0.8999, 0.449, 0.6533]]}, "run_times": ["r²SCAN and HSE06 on the channel's crystal in our DFT code (8 atoms): 227 s on 16 vCPUs (AMD EPYC).", "melt, quench and vibrations of the glass with PET-MAD, 6 runs (114 atoms): 1,860 to 2,666 s each on 4 vCPUs (AMD EPYC, Intel Xeon).", "r²SCAN relaxation of the glass in our DFT code, 6 runs (114 atoms): 264 to 468 s each on 16 vCPUs (AMD EPYC, Intel Xeon).", "levels of the glass in our DFT code, once with HSE06 and twice with dielectric-dependent PBE0, 6 runs (114 atoms): 201 to 422 s each on 16 vCPUs (AMD EPYC).", "melt and quench of the insulator on the channel with PET-MAD, 10 runs (242 atoms): 917 to 1,650 s each on 16 vCPUs (AMD EPYC).", "r²SCAN relaxation of the stack in our DFT code, 10 runs (242 atoms): 209 to 518 s each on 16 vCPUs (AMD EPYC, Intel Xeon)."]}